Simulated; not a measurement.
{"material": "amorphous SiO₂/largely crystalline HfO₂ with an oxide layer of 50% B and 50% Ca", "family": "dipole layers between amorphous silica and largely crystalline hafnia", "design": {"dopant": "Ca", "codopant": "B", "share": 50}, "added_cations_1e14_per_cm2": {"B": 3.63, "Ca": 3.63}, "method": "Learned potentials made this structure. NEP89 quenched the two films, and PET-MAD relaxed them, and then, with every mass set to 25 u, melted the middle of the stack at 5000 K, held it at 3200 K for 4.5 ps, cooled it to 1400 K in 9 ps and then to 100 K, and relaxed it. r²SCAN at 500 eV (PAW, Γ point, dipole correction) then relaxed it for up to 12 steps, towards 0.12 eV/Å. Atoms tagged 0 stayed where the potentials put them, and those tagged 2 moved as one body. The undoped stacks' and crystalline oxides' values were calculated beforehand in the DFT code, with the same PAW files. A threshold shift is the vacuum step of a blank, which is the same stack with a layer of HfO₂, less this stack's.", "check_against_measurements": "This method missed its check: for six elements, differences between mean shifts were 0.32 V off, where 0.25 was allowed and predicting no change gives 0.44. That supports a large change's direction, and not its size. The other quantities are unchecked. No measured shift was compared for B. No measured shift was compared for Ca.", "limits": "There is no silicon channel, gate metal or fixed charge, and the layer was put at the interface by hand. The potentials have no explicit long-range electrostatics. PET-MAD's energies favour large dipoles more than r²SCAN's do, so it probably exaggerates differences between layers. The slab's free faces can set its gap. The melt's height is fixed by an assumed volume for each oxide, which the added thickness mostly repeats.", "note": "This is one small glass. Its step scatters from glass to glass by 0.6 to 1.2 V, depending on the layer, so only the mean of many is a prediction. A state's shares are as the DFT code divides it among the atoms, and another division would give other shares.", "zero_of_the_shifts": "The blank only adds HfO₂ to HfO₂, which should shift nothing, yet its vacuum step lies 0.26 ± 0.05 V from that of the stack with no layer, for an unknown cause. So the zero of these shifts is unsure by about that much, and those from the blank were mostly more negative than the measured ones.", "threshold_shift_of_all_cells_V": {"mean": -0.657, "standard_error": 0.076, "cells": 128, "mean_from_the_stack_with_no_layer": -0.392}, "r2SCAN": {"vacuum_step_hafnia_less_silica_eV": -0.263, "slab_gap_eV": 4.129, "highest_filled_state_shares": {"O": 0.95, "Si": 0.0, "Hf": 0.05, "B": 0.0, "Ca": 0.0}, "lowest_empty_state_shares": {"O": 0.49, "Si": 0.07, "Hf": 0.27, "B": 0.01, "Ca": 0.15}, "threshold_shift_V": -1.027, "largest_force_left_eV_per_angstrom": 0.108, "dopants": {"B": {"effective_coordination_number": 2.49, "oxygen_bond_angstrom": 1.315, "share_of_its_oxygens_on_Si": 0.11, "share_of_its_oxygens_on_Hf": 0.67}, "Ca": {"effective_coordination_number": 4.95, "oxygen_bond_angstrom": 2.358, "share_of_its_oxygens_on_Si": 0.32, "share_of_its_oxygens_on_Hf": 0.63}}, "Si_O_Si_bridges": 45, "oxygens_on_one_Si": 6, "O_O_bonds": 0}, "structure_from_the_learned_potentials": {"cell_angstrom": [10.5, 10.5, 29.0], "elements": "O O O Si O Si Si Si Si O O O Si O O Si O O Si O Si O O Si O Si O Si O Si O O O O O Si O O Si O Si O O O O O O Si O O O O O O O Si O Si Si Si Si O Si O O O O O Si O O O O Hf O Hf Hf O O O O O O O O O Hf Hf O O O Hf O Hf O O O O Hf O Hf O O O Hf O Hf Hf O O O O Hf Hf Hf O Hf Hf O Hf O O O Hf Hf Hf O O O Hf O Hf O O O O O O O O Hf O O O B Ca Ca O B O O B Ca O O O O O Ca O B O", "tags": "101001111001011111000011000010001111110101010010000100011110101101010100221221221222211121211122222122112111212212211112111122121221112121111222111111111111111111", "positions_angstrom": [[2.485, 5.156, 10.617], [8.64, 5.703, 7.778], [2.137, 9.763, 9.385], [5.654, 4.928, 6.968], [6.681, 10.021, 9.077], [6.201, 1.081, 9.35], [2.449, 6.37, 11.735], [5.352, 6.269, 12.704], [1.398, 4.675, 9.491], [6.353, 4.644, 8.414], [8.553, 8.902, 7.659], [1.851, 2.722, 12.432], [1.719, 0.686, 8.759], [8.332, 0.596, 12.644], [6.352, 4.978, 12.098], [9.456, 10.341, 11.689], [4.833, 1.086, 10.353], [0.037, 1.044, 11.61], [2.967, 1.622, 6.19], [2.766, 3.223, 5.878], [8.082, 9.222, 9.157], [2.188, 3.916, 8.247], [7.374, 7.998, 9.999], [0.962, 2.329, 11.18], [8.873, 7.211, 5.63], [7.969, 4.474, 8.624], [9.904, 9.843, 5.618], [2.728, 4.519, 6.832], [4.365, 1.298, 19.322], [0.227, 0.651, 6.159], [0.451, 7.987, 7.0], [4.494, 1.259, 5.696], [8.335, 3.376, 12.376], [9.09, 10.037, 10.115], [8.218, 4.78, 10.179], [3.055, 8.449, 9.504], [1.805, 1.711, 9.959], [9.796, 7.434, 14.453], [8.563, 2.838, 6.236], [6.042, 1.81, 12.525], [8.208, 5.837, 6.207], [7.073, 2.203, 10.039], [2.876, 1.287, 7.784], [7.573, 2.379, 14.583], [8.455, 3.114, 7.85], [5.592, 3.574, 6.102], [3.719, 5.948, 12.687], [9.53, 8.482, 6.446], [0.432, 0.506, 7.775], [6.58, 5.996, 6.16], [1.726, 0.815, 5.497], [2.654, 7.738, 10.899], [4.114, 5.325, 7.093], [0.811, 6.047, 8.786], [7.326, 1.817, 5.821], [10.032, 7.28, 12.872], [5.91, 9.695, 11.701], [5.088, 0.58, 11.926], [5.884, 8.481, 10.579], [1.43, 6.865, 7.534], [7.612, 2.028, 12.988], [1.761, 5.754, 6.383], [8.008, 4.865, 11.781], [0.396, 3.692, 10.342], [8.563, 4.352, 5.551], [5.452, 7.19, 11.4], [5.712, 1.647, 7.935], [4.646, 8.694, 9.53], [5.797, 2.002, 6.364], [9.849, 8.829, 12.245], [2.737, 7.598, 8.164], [9.898, 2.016, 5.855], [8.241, 2.928, 21.689], [9.715, 9.927, 23.074], [0.483, 1.856, 14.65], [9.717, 2.927, 23.074], [1.878, 8.177, 21.971], [6.827, 8.167, 19.886], [0.511, 4.675, 23.441], [2.991, 6.427, 21.686], [9.686, 4.458, 18.94], [5.712, 6.429, 21.492], [8.57, 1.179, 23.502], [3.318, 4.677, 23.5], [8.239, 6.43, 21.69], [7.187, 2.851, 17.961], [5.564, 2.908, 19.316], [2.946, 8.179, 18.205], [0.51, 8.178, 23.444], [6.794, 6.517, 17.789], [5.71, 9.928, 21.493], [5.402, 9.953, 19.368], [4.45, 4.532, 19.359], [0.229, 6.366, 19.311], [0.464, 2.927, 21.486], [5.759, 1.177, 23.449], [2.993, 2.928, 21.686], [8.57, 8.18, 23.503], [4.464, 2.926, 23.076], [9.226, 6.635, 17.551], [7.128, 1.179, 21.978], [3.317, 1.178, 23.499], [3.936, 2.921, 14.736], [1.379, 6.749, 17.8], [7.129, 4.678, 21.976], [8.11, 4.387, 15.872], [5.365, 6.386, 19.333], [0.275, 9.901, 19.375], [0.462, 9.926, 21.487], [6.957, 4.755, 19.766], [0.462, 6.428, 21.487], [8.571, 4.68, 23.501], [8.086, 8.172, 18.36], [7.126, 8.179, 21.979], [1.88, 4.676, 21.971], [1.638, 1.082, 19.816], [2.873, 1.037, 17.715], [2.622, 1.678, 14.056], [1.613, 2.712, 17.764], [4.462, 9.927, 23.077], [1.622, 8.212, 19.861], [9.381, 1.748, 16.582], [1.533, 4.701, 19.829], [7.992, 4.809, 17.965], [1.879, 1.178, 21.97], [9.715, 6.428, 23.074], [9.353, 9.696, 17.735], [5.759, 4.677, 23.446], [2.673, 0.762, 15.782], [4.462, 6.426, 23.076], [5.714, 2.927, 21.492], [8.12, 0.993, 18.12], [1.508, 9.817, 17.798], [6.857, 9.872, 17.884], [3.317, 8.177, 23.498], [4.337, 8.195, 19.737], [0.51, 1.178, 23.442], [6.897, 1.099, 19.832], [4.09, 9.825, 17.805], [9.637, 1.266, 19.358], [0.526, 2.887, 19.381], [2.99, 9.928, 21.686], [8.239, 9.928, 21.69], [5.758, 8.177, 23.451], [4.709, 3.057, 15.84], [2.842, 4.699, 17.69], [0.355, 8.266, 16.285], [5.911, 3.722, 15.681], [10.201, 1.825, 15.626], [4.345, 2.69, 17.12], [4.08, 6.595, 17.813], [2.754, 6.717, 15.61], [7.799, 6.52, 15.155], [2.735, 5.477, 15.493], [5.979, 6.724, 14.057], [2.616, 7.977, 15.817], [0.992, 6.611, 12.468], [8.853, 6.126, 12.409], [5.32, 3.459, 10.66], [3.772, 0.542, 12.818], [7.208, 3.469, 15.375], [9.587, 8.102, 19.704]]}, "structure_after_r2SCAN": {"cell_angstrom": [10.5, 10.5, 29.0], "elements": "O O O Si O Si Si Si Si O O O Si O O Si O O Si O Si O O Si O Si O Si O Si O O O O O Si O O Si O Si O O O O O O Si O O O O O O O Si O Si Si Si Si O Si O O O O O Si O O O O Hf O Hf Hf O O O O O O O O O Hf Hf O O O Hf O Hf O O O O Hf O Hf O O O Hf O Hf Hf O O O O Hf Hf Hf O Hf Hf O Hf O O O Hf Hf Hf O O O Hf O Hf O O O O O O O O Hf O O O B Ca Ca O B O O B Ca O O O O O Ca O B O", "tags": "101001111001011111000011000010001111110101010010000100011110101101010100221221221222211121211122222122112111212212211112111122121221112121111222111111111111111111", "positions_angstrom": [[2.532, 5.148, 10.571], [8.64, 5.703, 7.778], [2.152, 9.767, 9.387], [5.654, 4.928, 6.968], [6.681, 10.021, 9.077], [6.192, 1.072, 9.344], [2.464, 6.343, 11.701], [5.373, 6.182, 12.639], [1.403, 4.667, 9.492], [6.353, 4.644, 8.414], [8.553, 8.902, 7.659], [2.029, 2.659, 12.37], [1.719, 0.686, 8.759], [8.375, 0.46, 12.532], [6.34, 4.853, 12.07], [9.546, 10.253, 11.639], [4.837, 0.977, 10.336], [0.124, 0.975, 11.606], [2.967, 1.622, 6.19], [2.766, 3.223, 5.878], [8.082, 9.222, 9.157], [2.188, 3.916, 8.247], [7.395, 7.962, 9.944], [1.025, 2.301, 11.197], [8.873, 7.211, 5.63], [7.969, 4.474, 8.624], [9.904, 9.843, 5.618], [2.728, 4.519, 6.832], [4.691, 0.827, 19.111], [0.227, 0.651, 6.159], [0.451, 7.987, 7.0], [4.494, 1.259, 5.696], [8.312, 3.259, 12.362], [9.155, 9.992, 10.07], [8.267, 4.728, 10.168], [3.06, 8.443, 9.502], [1.819, 1.73, 9.928], [9.778, 7.282, 14.393], [8.563, 2.838, 6.236], [6.062, 1.632, 12.504], [8.208, 5.837, 6.207], [7.006, 2.221, 10.059], [2.876, 1.287, 7.784], [7.679, 2.062, 14.527], [8.455, 3.114, 7.85], [5.592, 3.574, 6.102], [3.732, 5.92, 12.65], [9.53, 8.482, 6.446], [0.432, 0.506, 7.775], [6.58, 5.996, 6.16], [1.726, 0.815, 5.497], [2.655, 7.731, 10.896], [4.114, 5.325, 7.093], [0.811, 6.047, 8.786], [7.326, 1.817, 5.821], [10.021, 7.166, 12.817], [5.959, 9.546, 11.673], [5.122, 0.416, 11.878], [5.899, 8.368, 10.533], [1.43, 6.865, 7.534], [7.64, 1.858, 12.92], [1.761, 5.754, 6.383], [7.994, 4.743, 11.757], [0.432, 3.683, 10.388], [8.563, 4.352, 5.551], [5.484, 7.031, 11.283], [5.712, 1.647, 7.935], [4.659, 8.643, 9.507], [5.797, 2.002, 6.364], [9.902, 8.725, 12.184], [2.737, 7.598, 8.164], [9.898, 2.016, 5.855], [8.577, 2.44, 21.457], [10.051, 9.439, 22.841], [0.672, 1.679, 14.46], [10.052, 2.439, 22.841], [2.213, 7.689, 21.738], [7.15, 7.678, 19.66], [0.847, 4.187, 23.209], [3.326, 5.939, 21.454], [10.018, 3.963, 18.724], [6.048, 5.941, 21.26], [8.906, 0.69, 23.27], [3.654, 4.189, 23.268], [8.575, 5.942, 21.457], [7.502, 2.395, 17.723], [5.884, 2.443, 19.084], [3.285, 7.711, 17.972], [0.846, 7.69, 23.212], [7.132, 6.086, 17.534], [6.046, 9.439, 21.26], [5.722, 9.488, 19.136], [4.794, 4.073, 19.141], [0.573, 5.893, 19.096], [0.8, 2.438, 21.253], [6.095, 0.688, 23.216], [3.329, 2.439, 21.453], [8.906, 7.691, 23.27], [4.8, 2.438, 22.844], [9.586, 6.151, 17.437], [7.464, 0.69, 21.745], [3.653, 0.69, 23.267], [4.23, 2.586, 14.585], [1.719, 6.265, 17.575], [7.465, 4.19, 21.743], [8.356, 4.087, 15.671], [5.707, 5.93, 19.1], [0.611, 9.432, 19.155], [0.797, 9.438, 21.254], [7.291, 4.305, 19.527], [0.798, 5.94, 21.255], [8.907, 4.192, 23.269], [8.446, 7.716, 18.183], [7.462, 7.69, 21.747], [2.216, 4.187, 21.738], [1.98, 0.598, 19.553], [3.163, 0.575, 17.537], [2.77, 1.473, 13.978], [1.906, 2.259, 17.534], [4.797, 9.438, 22.844], [1.958, 7.724, 19.623], [9.657, 1.387, 16.432], [1.868, 4.222, 19.594], [8.335, 4.364, 17.766], [2.214, 0.689, 21.737], [10.051, 5.94, 22.841], [9.687, 9.246, 17.531], [6.095, 4.188, 23.214], [2.838, 0.412, 15.585], [4.798, 5.938, 22.844], [6.05, 2.438, 21.259], [8.43, 0.528, 17.924], [1.834, 9.328, 17.567], [7.186, 9.396, 17.674], [3.653, 7.689, 23.266], [4.666, 7.73, 19.495], [0.846, 0.69, 23.209], [7.219, 0.629, 19.602], [4.406, 9.379, 17.566], [9.962, 0.793, 19.144], [0.833, 2.419, 19.161], [3.325, 9.439, 21.454], [8.575, 9.44, 21.457], [6.094, 7.689, 23.219], [4.975, 2.72, 15.707], [3.146, 4.246, 17.517], [0.657, 7.803, 16.108], [6.118, 3.509, 15.61], [10.447, 1.551, 15.472], [4.647, 2.236, 16.947], [4.421, 6.125, 17.576], [3.071, 6.232, 15.4], [7.777, 6.252, 15.104], [3.064, 4.99, 15.301], [6.001, 6.661, 13.977], [2.919, 7.494, 15.578], [0.997, 6.518, 12.422], [8.844, 6.011, 12.366], [5.153, 3.34, 10.769], [3.772, 0.306, 12.694], [7.397, 3.19, 15.281], [9.928, 7.654, 19.517]]}, "run_times": ["melt and quench of 2 cells with the learned potential PET-MAD, 64 runs (162 atoms): 2,116 to 6,489 s each on 4 vCPUs (AMD EPYC, Intel Xeon).", "r²SCAN relaxation, 128 runs (162 atoms): 113 to 1,052 s each on 16 vCPUs (AMD EPYC, Intel Xeon).", "HSE06 single point, 4 runs (162 atoms): 430 to 796 s each on 16 vCPUs (AMD EPYC, Intel Xeon)."]}